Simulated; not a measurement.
{"series": "Si adatoms on faces of Nb", "what_changes": "the face", "about": "These values are gathered from the members' own records, and the series may have further members that aren't given here. A pair of members is compared in the methods that have both. The methods disagree on it if two put it in opposite orders, each by more than any stated margin, and it's otherwise too close to tell if one is within that margin. Signs are counted likewise. A percentage is null where the mean size is within the margin. Agreement between methods doesn't show that they're right.", "quantities": [{"quantity": "barrier for hopping, in the easiest direction, in eV", "methods_and_checks": ["Plane-wave PAW in the DFT code. Sites and paths were searched on a learned potential that was corrected to each member's first method, and were converged in every semilocal one, while any hybrid's values are single points. A barrier for hopping is the highest saddle on the lowest route that was found from the adatom's lowest site to a copy of it, less that site's energy. On flat faces, mostly of metals, r²SCAN+rVV10's barriers have a median error of 26% against 87 measurements, which misses our mark of 20%."], "members": [{"member": "Nb(100)", "r²SCAN+rVV10": 1.98, "PBEsol": 1.845, "RPBE": 1.847}, {"member": "Nb(110)", "r²SCAN+rVV10": 0.525, "PBEsol": 0.543, "RPBE": 0.5}], "agreement": {"margin": 0.02, "all methods": {"on_each_member's_sign": {"agree": 2, "disagree": 0}, "on_each_pair's_order": {"agree": 1, "disagree": 0}}, "PBEsol against r²SCAN+rVV10": {"on_each_member's_sign": {"agree": 2, "disagree": 0}, "on_each_pair's_order": {"agree": 1, "disagree": 0}, "mean_difference": -0.0585, "mean_absolute_difference_as_percent_of_the_mean_size": 6.1, "mean_absolute_difference_in_changes_between_members_as_percent_of_their_mean_size": 10.5}, "RPBE against r²SCAN+rVV10": {"on_each_member's_sign": {"agree": 2, "disagree": 0}, "on_each_pair's_order": {"agree": 1, "disagree": 0}, "mean_difference": -0.079, "mean_absolute_difference_as_percent_of_the_mean_size": 6.3, "mean_absolute_difference_in_changes_between_members_as_percent_of_their_mean_size": 7.4}}}, {"quantity": "adsorption energy, in eV", "methods_and_checks": ["Plane-wave PAW in the DFT code. Sites and paths were searched on a learned potential that was corrected to each member's first method, and were converged in every semilocal one, while any hybrid's values are single points. An adsorption energy is from the clean slab and the free atom, and is negative where the atom binds. Against 26 measured adsorption energies of metal atoms, nearly all on metals, r²SCAN+rVV10's median error is 26% (0.53 eV; always guessing the measured median gives 15%), and it binds too strongly in 21. That misses our mark of 10%."], "members": [{"member": "Nb(100)", "r²SCAN+rVV10": -6.928, "PBEsol": -6.992, "RPBE": -6.157}, {"member": "Nb(110)", "r²SCAN+rVV10": -5.324, "PBEsol": -5.39, "RPBE": -4.68}], "agreement": {"margin": 0.02, "all methods": {"on_each_member's_sign": {"agree": 2, "disagree": 0}, "on_each_pair's_order": {"agree": 1, "disagree": 0}}, "PBEsol against r²SCAN+rVV10": {"on_each_member's_sign": {"agree": 2, "disagree": 0}, "on_each_pair's_order": {"agree": 1, "disagree": 0}, "mean_difference": -0.065, "mean_absolute_difference_as_percent_of_the_mean_size": 1.1, "mean_absolute_difference_in_changes_between_members_as_percent_of_their_mean_size": 0.1}, "RPBE against r²SCAN+rVV10": {"on_each_member's_sign": {"agree": 2, "disagree": 0}, "on_each_pair's_order": {"agree": 1, "disagree": 0}, "mean_difference": 0.708, "mean_absolute_difference_as_percent_of_the_mean_size": 11.5, "mean_absolute_difference_in_changes_between_members_as_percent_of_their_mean_size": 7.9}}}]}